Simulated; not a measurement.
{"formula": "KAgCrCl6", "space_group": "C2", "property": "band gap", "method": {"name": "HSE06, without phonons or spin–orbit coupling", "program": "dft", "known_error": "In our tests on 44 magnetic insulators of 3d metals, HSE06 missed the measured gap, mostly an edge of absorption, by 0.7 eV on average, and was usually too wide."}, "notes": ["Whether the gap is direct is judged in the zone of the magnetic cell, which is 4 times as large as the crystal's primitive cell and folds its bands.", "HSE06 can hold up moments and open a false gap in a compound that is really a metal, as many with one d electron or a mixed valence are.", "The remaining notes are on the crystal's structure and ground state.", "r²SCAN+U+rVV10 can choose the wrong magnetic order, or give one to a crystal that really has none."], "caution": "The crystal's structure or ground state is in some doubt; see the notes after the results.", "values": {"band_gap_eV": 1.52, "gap_type": "indirect, but nearly direct", "least_direct_gap_eV": 1.55, "sizes_of_the_largest_moments_within_atomic_spheres_μB": {"Cr": 2.73, "Ag": 0.42, "Cl": 0.12}}, "structure": {"cell": {"a": 6.685, "b": 10.792, "c": 6.646, "beta": 92.89}, "sites": [["K", "2a", 0, 0, 0], ["Ag", "2b", 0, 0.6802, 0.5], ["Cr", "2b", 0, 0.3428, 0.5], ["Cl", "4c", 0.1251, 0.506, 0.7143], ["Cl", "4c", 0.1492, 0.203, 0.7238], ["Cl", "4c", 0.205, 0.8403, 0.6847]], "relaxed_in": "r²SCAN+U+rVV10 (U = 1 eV on Cr)", "starting_structure": "a calculated one from the Alexandria database"}, "ground_state": {"method": "r²SCAN+U+rVV10", "program": "dft", "energy_above_hull_meV_per_atom": 59, "band_gap_eV": 0.59, "magnetic_order": "antiferromagnetic"}, "notes_on_the_results": {"notes": ["The remaining notes are on the crystal's structure and ground state.", "The crystal's relaxation began in space group P312 with 9 atoms in the primitive cell, and didn't keep that symmetry.", "Against the structure on which the magnetic orders were first compared, the lowest one's relaxation strains the crystal by up to 4.8% and shifts atoms by up to 0.17 Å."]}, "run_times": {"this_property": ["HSE06 single point with band energies (36 atoms, 9 k-points, bands at 7 k-points, spin-polarised): 1.8 min on 32 vCPUs (AMD EPYC)."]}}